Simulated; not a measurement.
{"formula": "Na2TiCl6", "space_group": "R-3", "property": "relaxed structure and formation energy", "method": {"name": "r²SCAN+rVV10", "program": "dft", "known_error": "On layered crystals in our tests, it missed measured formation enthalpies by 0.08 eV per atom and volumes by 1.9% on average. Its competing phases and elements may have used any of our builds. Put on one zero, their energies agreed within 0.13 meV per atom in nine of ten, but about one magnetic run in fifty ended in another state."}, "notes": ["The hull is built from a list of measured and predicted phases of these elements, in the same method. Most of those were relaxed by a learned potential and then loosely by DFT, which in a few left the potential's cell as it was.", "In our tests the cohesive energies of 22 transition metals missed by 0.4 eV per atom on average, and a compound carries its elements' errors in proportion.", "The formation energy is relative to bcc Na, ω-Ti (lower in r²SCAN+rVV10 than its usual form) and Cl₂ molecules.", "The gap of a halide in r²SCAN+rVV10 is typically 25 to 35% too narrow, by our tests."], "structure": {"cell": {"a": 6.667, "c": 16.694}, "sites": [["Na", "6c", 0, 0, 0.3139], ["Ti", "3a", 0, 0, 0], ["Cl", "18f", -0.033, 0.27, 0.9184]], "relaxed_in": "r²SCAN+rVV10", "before_relaxation": {"source": "a calculated one, made by putting other elements into a structure from the Materials Project or the Crystallography Open Database and relaxing it with the learned potential PET-OMat", "space_group": "R-3", "cell": {"a": 6.885, "c": 19.073}, "sites": [["Na", "6c", 0, 0, 0.3338], ["Ti", "3a", 0, 0, 0], ["Cl", "18f", 0.0005, 0.2813, 0.9282]]}}, "values": {"formation_energy_eV_per_atom": -2.004, "energy_above_hull_meV_per_atom": 15, "cohesive_energy_eV_per_atom": 3.68, "band_gap_eV": 2.46, "gap_is_direct": true, "least_direct_gap_eV": 2.46, "density_g_per_cm3": 2.38, "volume_Å3_per_atom": 23.8, "magnetic_order": "none", "dimensions_of_bonding": 2, "is_polar": false, "nearest_neighbours_Å": {"Ti–Cl": 2.35, "Na–Cl": 2.75}, "neighbours": {"Na": "6 Cl (3 at 2.75 and 3 at 2.81 Å) [NaCl₆ octahedron, angles 74 to 107°]", "Ti": "6 Cl at 2.35 Å [TiCl₆ octahedron]", "Cl": "1 Ti at 2.35 Å and 2 Na at 2.75 and 2.81 Å"}, "shortest_distances_of_other_pairs_Å": {"Na–Ti": 3.86, "Na–Na": 3.9}, "lowest_mixture_of_other_formulas": [{"formula": "TiCl4", "space_group": "C2/c", "share_of_atoms": 0.556, "formation_energy_eV_per_atom": -1.897, "structure_is_by_analogy": true}, {"formula": "NaCl", "space_group": "Fm-3m", "share_of_atoms": 0.444, "formation_energy_eV_per_atom": -2.147, "structure_is_from": "the Materials Project"}], "energy_above_that_mixture_meV_per_atom": 4}, "notes_on_the_results": {"notes": ["DFT reaches this structure both by itself and after a learned potential has taken the relaxation's first steps. No distortion of lower symmetry was looked for, except any that an order of spins or orbitals brings, so the crystal may be unstable against one.", "Through its 6 Cl, Na shares edges with 3 Na and 3 Ti. Through its 6 Cl, Ti shares edges with 6 Na.", "The strongest bonds, judged by their lengths, form layers, and the shortest contact between those is Cl–Cl at 3.62 Å.", "The crystal lies 15 meV per atom above another structure of this formula, one from Alexandria in space group P2_1/c. That structure has a formation energy of −2.019 eV per atom and 22.8 Å³ per atom, and is listed with 18 atoms in its primitive cell. On its own mesh of k-points, that structure's gap is 2.5 eV in r²SCAN+rVV10.", "The TiCl₄ in the mixture lies 12 meV per atom below a measured form, which is in space group P2_1/c (COD 2201249).", "No moments survive from a start with parallel spins.", "The band gap is direct, at Γ."]}, "run_times": {"relaxation_and_ground_state": ["The learned potential PET-MAD, first guess at the structure, which DFT may not use (9 atoms): 20 s on 4 vCPUs (Intel Xeon).", "r²SCAN+rVV10 single point, 2 runs (9 atoms, 50 k-points, spin-polarised): 12 to 13 s each on 4 vCPUs (Intel Xeon).", "r²SCAN+rVV10 relaxation, 3 runs (9 atoms): from 8 s (3×3×3 k-mesh, 2 steps) to 18 s (50 k-points, 7 steps) on 4 vCPUs (Intel Xeon), summing to 41 s.", "r²SCAN+rVV10 relaxation (9 atoms, 6×6×6 k-mesh, 2 steps): 5 s on 16 vCPUs (AMD EPYC).", "r²SCAN+rVV10 single point with band energies, 2 runs (9 atoms, 50 k-points): 9 s (bands at 10 k-points) and 13 s (bands at 40 k-points) on 4 vCPUs (Intel Xeon).", "Together these used 8.5 vCPU-minutes."]}}